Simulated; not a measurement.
{"formula": "CoNi", "space_group": "Pmmn", "property": "optical response and colour of a metal", "method": {"name": "r²SCAN", "program": "dft", "known_error": "In our tests on 21 metals, its reflectance near 633 nm missed the measured one by 4 percentage points in the median, but by 19 to 28 in copper, TiN and AuAl₂, and in an earlier test by 38 in VN."}, "notes": ["The spectrum is that of independent particles, without local fields or spin–orbit coupling. The free electrons' damping isn't calculated, but taken as 0.1 eV. The transitions between bands are smeared by 0.1 eV, and their lifetimes, which would smooth peaks and dips, are left out.", "A reflectance is a flat surface's at normal incidence, and the colour is that of its mirror reflection in daylight. They and ε are means over polarisations. The film is free-standing and has that mean ε, and the sunlight is AM1.5G. The sphere is far smaller than the wavelength, and a value for a range is a mean over photon energy.", "These are the figures of the magnetic order that is given, and can change much with that order. The plasma energy and colour can be far off if the moments are false.", "The lowest plasmon is taken as the first energy at which ε₁ rises through zero with an ε₂ under 2, or under 5 if that zero is sharp.", "The remaining notes are on the crystal's structure and ground state.", "r²SCAN puts the magnetic metals Cr, Fe and Co too low in energy beside many of their compounds, so one that has been made can seem unstable, most of all where that element is among its competing phases.", "r²SCAN can give a metal moments that are too large, or that the real one lacks, and can choose the wrong order."], "values": {"unscreened_plasma_energy_of_free_electrons_eV": 6.86, "least_unscreened_plasma_energy_over_polarisations_eV": 6.46, "polarisation_of_plasmon_and_onset": "none, as they are those of the mean ε", "lowest_plasmon_eV": null, "interband_onset_eV": null, "reflectance_percent": {"450 nm": 68, "550 nm": 70, "633 nm": 69, "650 nm": 69}, "permittivity_at_633_nm": {"ε1": -13, "ε2": 32}, "interband_ε2": {"0.5 eV": 46, "0.75 eV": 40, "1 eV": 36, "1.25 eV": 33, "1.5 eV": 34, "2 eV": 30, "3 eV": 13, "5 eV": 4.2}, "plasmonic_quality_−ε1/ε2_at_633_nm": 0.42, "colour_CIELAB": {"L*": 87, "a*": -1, "b*": 2, "C*": 2}, "sunlight_absorbed_by_an_opaque_piece_percent": 29, "daylight_through_a_10_nm_film_percent": 15, "width_of_hyperbolic_range_eV": 0.0, "absorption_of_a_small_sphere_in_water_um2_per_um3": {"400 to 700 nm": 11, "700 to 1350 nm": 3.6}, "mean_interband_ε2_from_800_to_2500_nm": 37}, "structure": {"origin_choice": 2, "cell": {"a": 2.462, "b": 3.977, "c": 4.325}, "sites": [["Co", "2a", 0.25, 0.25, 0.087], ["Ni", "2b", 0.25, 0.75, 0.4179]], "relaxed_in": "r²SCAN", "starting_structure": "a calculated one from the Alexandria database"}, "ground_state": {"method": "r²SCAN", "program": "dft", "energy_above_hull_meV_per_atom": 35, "magnetic_order": "ferromagnetic"}, "notes_on_the_results": {"notes": ["The free electrons' plasma energy is 6.86 eV (7.2 along a, 6.9 along b and 6.5 along c). The mean ε₁ first rises through zero at 6.32 eV, but with an ε₂ of 4.1 that is too damped to count as a plasmon. With such a loss a zero counts only if its width is under a fifth of its energy, and this one's width is 2.07 eV. The mean ε has no plasmon up to 24 eV.", "Up to 8 eV, the mean ε₂ of the transitions between bands has a local peak of 6.5 at 6.7 eV. It is already over 1 at 0.3 eV, the lowest energy that is looked at, so no onset is given.", "At 633 nm, depending on the polarisation, it reflects 68% along a, 68% along b and 71% along c, a contrast of 3 points.", "The absorption of a small sphere of it in water has no strong, clear peak between 0.5 and 5 eV, but rises to 128 μm² per μm³ by 5 eV. The sphere's plasmon needs ε₁ near −3.5 and a small ε₂.", "From 6.22 eV to 6.47 eV, ε₁ is negative for one polarisation and positive for another, and that is the widest of several such stretches. But to count as hyperbolic it has to be larger in size than ε₂ in both, and no such range is 0.05 eV wide. Within that stretch it comes nearest at 6.31 eV, where ε is −0.37 + 4.1i along a, 0.43 + 4.4i along b and −0.14 + 3.8i along c.", "The remaining notes are on the crystal's structure and ground state.", "The crystal lies 35 meV per atom above another structure of this formula, one from our own calculations in space group Pmma."]}, "run_times": {"this_property": ["r²SCAN single point with independent-particle optics (4 atoms, 4,752 k-points, 2,376-point k-mesh for the optics, 75 bands, k·p interpolation between the k-points, spin-polarised): 2.0 min on 16 vCPUs (Intel Xeon)."]}}